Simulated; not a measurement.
{"formula": "Zr4SnC2Te", "space_group": "P-6m2", "property": "orbital make-up of the electronic states", "method": {"name": "r²SCAN, with Löwdin's projections of the states", "program": "our DFT code", "known_error": "In our tests on 61 crystals, our DFT code and VASP agreed within 0.05 eV on a centre and 1 point on a share nine times in ten, but another choice of orbitals often changes a share by 10 to 60% of itself, and typically moves a centre by 0.1 eV, or by 0.3 for an early metal's d and 0.7 for a metal's p."}, "notes": ["Our DFT code projects the states on free atoms' orbitals, made orthogonal by Löwdin's method, and our own script averages over energy, so counts and shares are approximate.", "A shell's centre is the mean energy of the middle 80% of its filled states, over all its element's atoms, and its marks are the means around their 10% and 90% points. Its count includes its share of the bonds, so a formally empty shell has one too.", "Energies are from the Fermi level, and states are counted down to −17 eV. A shell may have gaps between its marks, so its centre is a mean and needn't be a level. Weight in a distant band can pull a mark far out, and the centre too.", "Densities of states are of both spins, and are converged to about 5%, except beside narrow peaks and in dips. Those at the Fermi level are averaged over about 0.1 eV, so beside a steep edge they take in its tail.", "The rest of the states lies in shells that aren't named, such as most elements' outer s, or in no orbital, as between the atoms. Most metals' empty p shells aren't projected on, so their neighbours' counts and shares take in part of that weight.", "These states are calculated without spin–orbit coupling, which would split Sn 5p and Te 5p."], "structure": {"cell": {"a": 3.472, "c": 13.943}, "sites": [["Zr", "2g", 0, 0, 0.3448], ["Zr", "2h", "1/3", "2/3", 0.1713], ["Sn", "1a", 0, 0, 0], ["C", "2i", "2/3", "1/3", 0.2573], ["Te", "1d", "1/3", "2/3", 0.5]], "relaxed_in": "r²SCAN", "starting_structure": "a calculated one from the Open Quantum Materials Database"}, "values": {"filled_shells": {"Zr 4d": {"electrons_per_atom": 3.0, "centre_eV": null, "lower_mark_eV": null, "upper_mark_eV": -0.7}, "Sn 5s": {"electrons_per_atom": 1.5, "centre_eV": -7.53, "lower_mark_eV": -9.4, "upper_mark_eV": -4.1}, "Sn 5p": {"electrons_per_atom": 2.8, "centre_eV": -2.73, "lower_mark_eV": null, "upper_mark_eV": -1.2}, "C 2p": {"electrons_per_atom": 3.3, "centre_eV": -3.44, "lower_mark_eV": -4.6, "upper_mark_eV": -2.6}, "Te 5s": {"electrons_per_atom": 1.7, "centre_eV": -12.56, "lower_mark_eV": -13.7, "upper_mark_eV": -9.6}, "Te 5p": {"electrons_per_atom": 4.4, "centre_eV": -4.23, "lower_mark_eV": null, "upper_mark_eV": -1.5}}, "states_at_the_fermi_level_per_eV_per_atom": 0.33, "mean_states_per_eV_per_atom_in_ranges_from_the_fermi_level": {"−1.5 to 0 eV": 0.35, "−0.3 to 0 eV": 0.31, "0 to 0.3 eV": 0.33, "0 to 1.5 eV": 0.46}, "shares_at_the_fermi_level_percent": {"Zr 4d": 74, "Sn 5p": 13, "C 2p": 5, "Te 5p": 2, "Sn 5s": 1, "Te 5s": 1, "the rest": 4}, "states_at_the_fermi_level_per_eV_per_atom_of_its_element": {"Zr 4d": 0.48, "Sn 5s": 0.036, "Sn 5p": 0.35, "C 2p": 0.061, "Te 5s": 0.015, "Te 5p": 0.06}}, "ground_state": {"method": "r²SCAN", "program": "our DFT code", "energy_above_hull_meV_per_atom": 31, "magnetic_order": "none"}, "notes_on_the_results": {"notes": ["Part of Zr 4d lies far down, among the s bands, which pull its lower mark down to −8.0 eV, and can pull its centre too, which comes out at −2.95 eV, so neither is given as a value.", "Part of Sn 5p lies far down, among the s bands, which pull its lower mark down to −6.2 eV, so that isn't given as a value.", "Part of Te 5p lies far down, among the s bands, which pull its lower mark down to −6.3 eV, so that isn't given as a value.", "Within 1.5 eV of the Fermi level the density of states, per eV and atom and averaged over about 0.1 eV, is highest (0.70) at the upper end of that range. Within 1.5 eV of the Fermi level it is lowest (0.23) at −0.40 eV."]}, "run_times": {"this_property": ["Our DFT code, r²SCAN single point with density of states (8 atoms, 432 k-points, 2,420-point k-mesh for the density of states): 64 s on 4 vCPUs (AMD EPYC)."]}}